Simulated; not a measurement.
{"formula": "Ni13Al2", "space_group": "P-1", "property": "relaxed structure and formation energy", "method": {"name": "r²SCAN", "program": "dft", "known_error": "On magnetic metals in our tests, it missed measured formation enthalpies by 0.08 eV per atom and volumes by 2% on average. Its competing phases and elements may have used any of our builds. Put on one zero, their energies agreed within 0.13 meV per atom in nine of ten, but about one magnetic run in fifty ended in another state."}, "notes": ["A learned potential took the relaxation's first steps, and DFT finished it. No distortion of lower symmetry was looked for, except any that an order of spins or orbitals brings, so the crystal may be unstable against one.", "The hull is built from a list of measured and predicted phases of these elements, in the same method. Most of those were relaxed by a learned potential and then loosely by DFT, which in a few left the potential's cell as it was.", "In our tests the cohesive energies of 22 transition metals missed by 0.4 eV per atom on average, and a compound carries its elements' errors in proportion.", "The states at the Fermi level are averaged over about 0.1 eV.", "A label such as Ni1 counts that element's sites, in the structure's order.", "The formation energy is relative to ferromagnetic fcc Ni and fcc Al.", "Our list of phases has no other structure of this formula, so none was compared.", "r²SCAN can give a metal moments that are too large, or that the real one lacks, and can choose the wrong order."], "values": {"formation_energy_eV_per_atom": -0.179, "energy_above_hull_meV_per_atom": 47, "cohesive_energy_eV_per_atom": 4.69, "band_gap_eV": 0.0, "states_at_fermi_level_per_eV_per_atom": 0.99, "unenhanced_sommerfeld_coefficient_mJ_per_K2_per_mol_of_atoms": 2.33, "density_g_per_cm3": 8.39, "volume_Å3_per_atom": 10.78, "magnetic_order": "ferromagnetic", "kind_of_order_is_decided_in_this_method": true, "net_moment_μB_per_formula_unit": 6.52, "dimensions_of_bonding": 3, "is_polar": false, "nearest_neighbours_Å": {"Ni–Ni": 2.42, "Ni–Al": 2.44}, "neighbours": {"Ni1, Ni3, Ni5 and Ni6": "10 Ni at 2.42 to 2.56 Å and 2 Al at 2.44 to 2.53 Å [cuboctahedron]", "Ni2": "2 Al at 2.44 and 2.47 Å and 10 Ni at 2.44 to 2.56 Å [cuboctahedron]", "Ni4 and Ni7": "11 Ni at 2.43 to 2.52 Å and 1 Al at 2.46 to 2.50 Å [cuboctahedron]", "Al": "11 Ni at 2.44 to 2.53 Å and 1 Al at 2.67 Å [cuboctahedron]"}, "lowest_mixture_of_other_formulas": [{"formula": "Ni3Al", "space_group": "Pm-3m", "share_of_atoms": 0.533, "formation_energy_eV_per_atom": -0.424, "structure_is_from": "the Materials Project"}, {"formula": "Ni", "share_of_atoms": 0.467}], "energy_above_that_mixture_meV_per_atom": 47}, "structure": {"cell": {"a": 5.507, "b": 5.559, "c": 6.084, "alpha": 68.36, "beta": 69.15, "gamma": 84.23}, "sites": [["Ni", "1a", 0, 0, 0], ["Ni", "2i", 0.0697, 0.7404, 0.3987], ["Ni", "2i", 0.1971, 0.2026, 0.199], ["Ni", "2i", 0.2685, 0.9372, 0.6027], ["Ni", "2i", 0.3328, 0.6676, 0.0024], ["Ni", "2i", 0.3975, 0.4003, 0.3931], ["Ni", "2i", 0.4695, 0.13, 0.798], ["Al", "2i", 0.1426, 0.4654, 0.7859]], "relaxed_in": "r²SCAN", "before_relaxation": {"source": "a calculated one from the Alexandria database", "space_group": "P-1", "cell": {"a": 5.563, "b": 5.618, "c": 6.15, "alpha": 68.27, "beta": 69.1, "gamma": 84.19}, "sites": [["Ni", "1a", 0, 0, 0], ["Ni", "2i", 0.0695, 0.7398, 0.3981], ["Ni", "2i", 0.1963, 0.2037, 0.1971], ["Ni", "2i", 0.2682, 0.9371, 0.6005], ["Ni", "2i", 0.3322, 0.6679, 0.0008], ["Ni", "2i", 0.3981, 0.3998, 0.3935], ["Ni", "2i", 0.4689, 0.1312, 0.7984], ["Al", "2i", 0.1426, 0.4655, 0.7851]]}}, "notes_on_the_results": {"notes": ["The relaxed crystal is itself among the listed phases, one from Alexandria."]}, "run_times": {"relaxation_and_ground_state": ["The learned potential PET-OMat, first guess at the structure, which DFT may not use (15 atoms): 10 s on 4 vCPUs (AMD EPYC).", "r²SCAN single point, 16 runs (15 atoms): from 17 s to 88 s (both of those: 294 k-points, spin-polarised, light settings) on 16 vCPUs, summing to 12 min.", "r²SCAN relaxation, 2 runs (15 atoms, 245 k-points, 5 steps): 39 s (spin-polarised) and 47 s on 16 vCPUs.", "r²SCAN single point with band energies, 3 runs (15 atoms, 567 k-points, spin-polarised): from 92 s (bands at 228 k-points) to 3.5 min (bands at 227 k-points) on 16 vCPUs, summing to 6.8 min.", "Together these used 5.3 vCPU-hours."]}}